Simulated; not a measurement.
{"formula": "Mn2Ti3S8", "space_group": "C2/m", "property": "Bader charges", "method": {"name": "r²SCAN, with Bader's analysis of the density", "program": "our DFT code", "known_error": "In our tests on over 100 crystals, our DFT code's and VASP's mean charges of an element differed by 0.01 e in the median, and by about 0.3 e at most, in perchlorates, where our DFT code's match a calculation with all the electrons."}, "notes": ["Sites are numbered by element in the order of the structure's list, and are given only where an element's atoms differ by 0.05 e or more.", "A Bader charge is not an oxidation state: in a salt it's usually smaller, and in an alloy it also counts how the atoms share the space.", "Our own script averages the atoms' charges, and gives any maximum of the density on a bond between two like atoms of a non-metal or metalloid to those atoms.", "The remaining notes are on the crystal's structure and ground state.", "r²SCAN can choose the wrong magnetic order, or give one to a crystal that really has none."], "caution": "The crystal's structure or ground state is in some doubt; see the notes after the results.", "structure": {"cell": {"a": 11.615, "b": 7.004, "c": 6.104, "beta": 93.97}, "sites": [["Mn", "4i", 0.2757, 0, 0.9514], ["Ti", "2a", 0, 0, 0], ["Ti", "4h", 0, 0.2544, 0.5], ["S", "4i", 0.117, 0, 0.3425], ["S", "4i", 0.3835, 0, 0.631], ["S", "8j", 0.1235, 0.2396, 0.8445]], "relaxed_in": "r²SCAN", "starting_structure": "a calculated one from the Alexandria database"}, "values": {"mean_charges_e": {"Mn": 1.3, "Ti": 1.86, "S": -1.02}, "charges_of_unlike_sites_e": {"S1": -1.02, "S2": -0.95, "S3": -1.06}, "mean_basin_volumes_Å3": {"Mn": 11.4, "Ti": 8.9, "S": 24.8}}, "ground_state": {"method": "r²SCAN", "program": "our DFT code", "energy_above_hull_meV_per_atom": 39, "magnetic_order": "antiferromagnetic"}, "notes_on_the_results": {"notes": ["The remaining notes are on the crystal's structure and ground state.", "Calculated moments can open a gap as narrow as this crystal's in one that is really a metal, as r²SCAN's do in TaSe₂, though a real gap may also be wider."]}, "run_times": {"this_property": ["Our DFT code, r²SCAN single point with Bader charges (26 atoms, 180 k-points, spin-polarised): 60 s on 16 vCPUs (AMD EPYC)."]}}